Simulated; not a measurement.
{"formula": "RbGeON", "space_group": "Pca2_1", "property": "effective masses", "method": {"name": "r²SCAN without spin–orbit coupling or phonons, as the bare bands' conductivity masses, averaged over each edge's carriers at 300 K", "program": "The DFT code and BoltzTraP2 26.3.1", "known_error": "We have no test on bands as narrow as its holes', whose masses depend strongly on the functional, and whose real carriers often hop as small polarons, while in our tests the electrons' masses of 12 semiconductors were 8% off HSE06's."}, "notes": ["A carrier's mass is the harmonic mean over directions.", "The distance to the next band is the least at one k-point, among the states within 0.1 eV of the edge.", "Coordinates of k are in the reciprocal axes of the conventional cell.", "The remaining notes are on the crystal's structure and ground state.", "One of its competing phases is an azide, and r²SCAN makes azides too stable beside N₂. So an azide can seem stable though the real one would release energy by giving off N₂.", "The gap in r²SCAN is typically 20 to 30% too narrow, by our tests."], "structure": {"cell": {"a": 5.851, "b": 8.343, "c": 5.311}, "sites": [["Rb", "4a", 0.0499, 0.1411, 0], ["Ge", "4a", 0.0966, 0.588, 0.0226], ["O", "4a", 0.0489, 0.7927, 0.9984], ["N", "4a", 0.1317, 0.5287, 0.3611]], "relaxed_in": "r²SCAN", "starting_structure": "a guess, made by putting other elements into another crystal's structure, and relaxing or resizing it with learned potentials"}, "values": {"electron_mass_mₑ": 0.34, "electron_masses_by_direction_mₑ": {"along c": 0.27, "along a": 0.32, "along b": 0.52}, "electron_density_of_states_mass_mₑ": 0.35, "effective_density_of_conduction_states_at_300_K_per_cm3": 5.1e+18, "conduction_bottom_at": "Γ", "distance_to_the_next_conduction_band_eV": 1.96, "hole_mass_mₑ": 3.8, "hole_masses_by_direction_mₑ": {"along a": 1.9, "along c": 4.5, "along b": 22}, "hole_density_of_states_mass_mₑ": 5.5, "effective_density_of_valence_states_at_300_K_per_cm3": 3.2e+20, "valence_top_at": "near k = (0.08, 0, 0)", "distance_to_the_next_valence_band_eV": 0.0}, "ground_state": {"method": "r²SCAN", "program": "dft", "energy_above_hull_meV_per_atom": 0, "magnetic_order": "none"}, "run_times": {"this_property": ["r²SCAN single point with band energies, 6 runs (16 atoms, 36 k-points): from 10 s (bands at 50 k-points) to 26 s (bands at 320 k-points) on 16 vCPUs (AMD EPYC), summing to 1.8 min.", "r²SCAN single point with band energies (16 atoms, 36 k-points, bands at 1 k-point): 13 s on 4 vCPUs (Intel Xeon).", "BoltzTraP2, band interpolation and Boltzmann transport (16 atoms, 5 bands, 395 irreducible k-points): 10 s on 4 vCPUs (AMD EPYC).", "Together these used 30 vCPU-minutes."]}}